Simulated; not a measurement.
{"material": "amorphous SiO₂/largely crystalline HfO₂ with an oxide layer of 75% La and 25% Ba", "family": "dipole layers between amorphous silica and largely crystalline hafnia", "design": {"dopant": "La", "codopant": "Ba", "share": 25}, "added_cations_1e14_per_cm2": {"Ba": 1.81, "La": 5.44}, "method": "Learned potentials made this structure. NEP89 quenched the two films, and PET-MAD relaxed them, and then, with every mass set to 25 u, melted the middle of the stack at 5000 K, held it at 3200 K for 4.5 ps, cooled it to 1400 K in 9 ps and then to 100 K, and relaxed it. r²SCAN at 500 eV (PAW, Γ point, dipole correction) then relaxed it for up to 12 steps, towards 0.12 eV/Å. Atoms tagged 0 stayed where the potentials put them, and those tagged 2 moved as one body. The undoped stacks' and crystalline oxides' values were calculated beforehand in the DFT code, with the same PAW files. A threshold shift is the vacuum step of a blank, which is the same stack with a layer of HfO₂, less this stack's.", "check_against_measurements": "This method missed its check: for six elements, differences between mean shifts were 0.32 V off, where 0.25 was allowed and predicting no change gives 0.44. That supports a large change's direction, and not its size. The other quantities are unchecked. No measured shift was compared for Ba.", "limits": "There is no silicon channel, gate metal or fixed charge, and the layer was put at the interface by hand. The potentials have no explicit long-range electrostatics. PET-MAD's energies favour large dipoles more than r²SCAN's do, so it probably exaggerates differences between layers. The slab's free faces can set its gap. The melt's height is fixed by an assumed volume for each oxide, which the added thickness mostly repeats.", "note": "This is one small glass. Its step scatters from glass to glass by 0.6 to 1.2 V, depending on the layer, so only the mean of many is a prediction. A state's shares are as the DFT code divides it among the atoms, and another division would give other shares.", "zero_of_the_shifts": "The blank only adds HfO₂ to HfO₂, which should shift nothing, yet its vacuum step lies 0.26 ± 0.05 V from that of the stack with no layer, for an unknown cause. So the zero of these shifts is unsure by about that much, and those from the blank were mostly more negative than the measured ones.", "threshold_shift_of_all_cells_V": {"mean": -0.888, "standard_error": 0.074, "cells": 128, "mean_from_the_stack_with_no_layer": -0.624}, "r2SCAN": {"vacuum_step_hafnia_less_silica_eV": -0.402, "slab_gap_eV": 4.282, "highest_filled_state_shares": {"Si": 0.0, "O": 0.95, "Hf": 0.04, "La": 0.01, "Ba": 0.0}, "lowest_empty_state_shares": {"Si": 0.19, "O": 0.66, "Hf": 0.05, "La": 0.09, "Ba": 0.01}, "threshold_shift_V": -1.463, "largest_force_left_eV_per_angstrom": 0.044, "dopants": {"Ba": {"effective_coordination_number": 6.44, "oxygen_bond_angstrom": 2.815, "share_of_its_oxygens_on_Si": 0.73, "share_of_its_oxygens_on_Hf": 0.33}, "La": {"effective_coordination_number": 5.69, "oxygen_bond_angstrom": 2.422, "share_of_its_oxygens_on_Si": 0.43, "share_of_its_oxygens_on_Hf": 0.63}}, "Si_O_Si_bridges": 41, "oxygens_on_one_Si": 14, "O_O_bonds": 0}, "structure_from_the_learned_potentials": {"cell_angstrom": [10.5, 10.5, 30.0], "elements": "Si O O O O Si O Si O O O O O O O O Si O O O O Si Si O Si Si Si Si O O O O O O O O O Si O O O Si Si O O O Si O Si Si Si Si O O Si O O O O O O O Si Si O O Si Si O Si O O O O O O O Hf O O O O O O Hf Hf Hf Hf Hf Hf Hf O O Hf Hf Hf Hf Hf Hf Hf Hf Hf Hf O O O O O Hf O O O Hf O O Hf O O O O O O O O O O O O O Hf O O Hf O O O O O Hf O O O O O O O O O O La O O O O O La O Ba La La Ba La La", "tags": "0000011001100101111111111000100010000001101111100111010010010100111111102211121211121211122221211111122122122111212211122212221222112222111221121111111111111111111", "positions_angstrom": [[9.438, 1.567, 7.511], [3.667, 6.087, 7.67], [10.252, 8.343, 5.891], [7.912, 2.169, 7.664], [0.241, 3.894, 8.792], [0.527, 8.253, 12.098], [2.115, 3.49, 13.486], [0.986, 3.529, 7.419], [6.335, 0.138, 7.426], [3.667, 6.57, 13.669], [5.918, 10.345, 11.127], [3.45, 8.221, 9.194], [4.907, 9.695, 5.534], [0.266, 1.391, 17.052], [9.073, 8.654, 8.39], [0.299, 1.642, 11.29], [9.571, 1.996, 10.281], [8.253, 1.091, 10.699], [0.483, 5.287, 11.127], [0.759, 9.872, 12.225], [2.056, 7.658, 12.064], [5.734, 9.3, 12.399], [6.358, 3.966, 12.417], [10.158, 7.781, 13.374], [10.056, 4.857, 9.91], [6.342, 1.71, 7.781], [2.511, 9.424, 8.604], [1.383, 8.343, 6.094], [4.05, 0.718, 18.516], [2.467, 2.821, 7.541], [5.47, 8.047, 7.474], [5.261, 2.635, 6.965], [2.637, 1.209, 12.221], [9.355, 0.16, 6.73], [1.267, 4.969, 6.745], [10.402, 2.577, 6.655], [9.43, 6.233, 9.131], [3.481, 10.419, 5.946], [10.253, 1.352, 8.905], [1.98, 10.322, 9.893], [5.322, 6.474, 9.697], [2.72, 5.62, 6.424], [2.558, 1.964, 13.727], [9.078, 3.558, 10.42], [5.98, 1.794, 9.345], [4.173, 9.234, 12.891], [1.038, 0.454, 16.003], [7.583, 8.795, 6.145], [6.082, 9.27, 6.61], [6.596, 1.275, 10.741], [3.149, 8.044, 13.344], [9.107, 7.692, 9.651], [2.229, 6.995, 5.66], [4.904, 9.629, 16.452], [9.071, 9.065, 6.801], [2.196, 9.582, 5.375], [2.101, 0.6, 20.361], [1.453, 8.596, 7.7], [3.56, 4.339, 5.758], [7.647, 7.614, 10.29], [3.37, 10.364, 7.586], [10.217, 8.166, 10.708], [4.518, 7.212, 8.483], [3.714, 2.834, 6.444], [0.066, 9.684, 15.693], [6.92, 5.287, 11.489], [3.759, 9.975, 17.46], [6.441, 6.718, 10.872], [1.335, 1.195, 14.574], [1.505, 0.504, 11.316], [6.727, 9.859, 13.521], [3.457, 1.497, 5.514], [0.271, 9.893, 22.598], [3.775, 2.119, 22.806], [7.427, 7.508, 18.382], [9.475, 0.742, 19.901], [5.414, 0.747, 20.671], [7.274, 0.646, 24.187], [5.518, 3.397, 20.999], [7.27, 9.892, 22.6], [6.085, 2.269, 17.172], [0.006, 3.689, 18.709], [1.961, 3.865, 20.824], [5.522, 7.053, 24.618], [7.2, 7.433, 20.332], [3.773, 0.645, 24.186], [7.334, 4.289, 20.451], [7.549, 0.315, 20.574], [0.69, 7.705, 15.34], [2.022, 8.484, 23.083], [9.022, 3.237, 23.102], [9.02, 4.611, 24.572], [2.023, 1.796, 24.622], [7.884, 5.954, 17.18], [5.522, 8.483, 23.082], [0.403, 10.032, 20.497], [0.044, 4.752, 20.447], [5.439, 2.135, 19.044], [0.65, 5.152, 17.053], [3.973, 4.806, 20.504], [3.899, 9.956, 20.458], [7.271, 5.903, 24.197], [3.771, 5.904, 24.196], [5.545, 8.592, 20.96], [9.021, 7.052, 24.618], [5.52, 9.858, 24.549], [8.768, 8.825, 20.935], [2.02, 4.611, 24.571], [5.523, 3.235, 23.103], [3.166, 6.306, 19.663], [0.447, 6.124, 18.992], [2.029, 8.565, 20.926], [0.272, 5.902, 24.196], [5.898, 5.86, 20.459], [3.77, 4.643, 22.617], [0.273, 0.646, 24.186], [3.488, 8.876, 18.635], [7.116, 10.131, 18.873], [9.251, 4.514, 16.433], [0.271, 4.644, 22.616], [5.522, 4.611, 24.571], [7.272, 4.645, 22.616], [0.388, 9.032, 18.791], [0.272, 2.121, 22.807], [9.025, 9.856, 24.551], [2.021, 7.052, 24.616], [8.13, 0.636, 16.011], [3.772, 7.367, 22.801], [0.271, 7.366, 22.799], [9.022, 8.482, 23.083], [4.848, 4.329, 12.767], [9.123, 3.447, 21.058], [2.024, 3.235, 23.102], [9.023, 1.795, 24.624], [7.272, 7.366, 22.8], [7.274, 2.121, 22.808], [2.395, 0.0, 16.756], [7.363, 2.235, 19.701], [1.865, 7.576, 18.966], [5.525, 1.796, 24.625], [2.023, 9.858, 24.551], [8.646, 5.933, 20.532], [6.897, 5.837, 15.563], [3.767, 9.892, 22.598], [0.603, 5.722, 14.981], [4.025, 3.546, 18.93], [5.924, 7.717, 12.023], [2.228, 8.645, 14.493], [2.125, 3.964, 16.896], [2.69, 5.1, 12.112], [3.936, 1.895, 14.535], [6.306, 2.459, 11.765], [7.464, 3.78, 13.585], [7.333, 4.491, 18.434], [9.336, 7.257, 16.338], [1.928, 2.358, 18.626], [1.72, 7.059, 16.968], [4.368, 4.558, 15.439], [5.864, 0.795, 15.317], [8.574, 2.433, 17.591], [9.138, 0.376, 13.631], [8.828, 9.383, 17.534], [8.849, 5.495, 14.17]]}, "structure_after_r2SCAN": {"cell_angstrom": [10.5, 10.5, 30.0], "elements": "Si O O O O Si O Si O O O O O O O O Si O O O O Si Si O Si Si Si Si O O O O O O O O O Si O O O Si Si O O O Si O Si Si Si Si O O Si O O O O O O O Si Si O O Si Si O Si O O O O O O O Hf O O O O O O Hf Hf Hf Hf Hf Hf Hf O O Hf Hf Hf Hf Hf Hf Hf Hf Hf Hf O O O O O Hf O O O Hf O O Hf O O O O O O O O O O O O O Hf O O Hf O O O O O Hf O O O O O O O O O O La O O O O O La O Ba La La Ba La La", "tags": "0000011001100101111111111000100010000001101111100111010010010100111111102211121211121211122221211111122122122111212211122212221222112222111221121111111111111111111", "positions_angstrom": [[9.438, 1.567, 7.511], [3.667, 6.087, 7.67], [10.252, 8.343, 5.891], [7.912, 2.169, 7.664], [0.241, 3.894, 8.792], [0.437, 8.397, 12.084], [1.954, 3.649, 13.357], [0.986, 3.529, 7.419], [6.335, 0.138, 7.426], [3.55, 6.71, 13.724], [5.868, 10.418, 11.136], [3.45, 8.221, 9.194], [4.907, 9.695, 5.534], [0.017, 1.764, 16.925], [9.073, 8.654, 8.39], [0.295, 1.758, 11.238], [9.544, 2.039, 10.253], [8.224, 1.135, 10.675], [0.469, 5.32, 11.09], [0.649, 10.008, 12.168], [1.958, 7.788, 12.094], [5.65, 9.382, 12.419], [6.289, 4.037, 12.447], [9.982, 7.992, 13.315], [10.04, 4.866, 9.898], [6.342, 1.71, 7.781], [2.511, 9.424, 8.604], [1.383, 8.343, 6.094], [3.772, 1.091, 18.435], [2.467, 2.821, 7.541], [5.47, 8.047, 7.474], [5.261, 2.635, 6.965], [2.588, 1.302, 12.215], [9.355, 0.16, 6.73], [1.267, 4.969, 6.745], [10.402, 2.577, 6.655], [9.43, 6.233, 9.131], [3.481, 10.419, 5.946], [10.253, 1.352, 8.905], [1.989, 10.355, 9.881], [5.337, 6.498, 9.693], [2.72, 5.62, 6.424], [2.398, 2.14, 13.67], [9.027, 3.593, 10.368], [5.958, 1.827, 9.336], [4.086, 9.319, 12.887], [0.792, 0.766, 15.936], [7.583, 8.795, 6.145], [6.082, 9.27, 6.61], [6.566, 1.333, 10.746], [3.026, 8.177, 13.387], [9.108, 7.692, 9.651], [2.229, 6.995, 5.66], [4.648, 9.945, 16.414], [9.071, 9.065, 6.801], [2.196, 9.582, 5.375], [1.784, 0.975, 20.289], [1.453, 8.596, 7.7], [3.56, 4.339, 5.758], [7.661, 7.636, 10.325], [3.37, 10.364, 7.586], [10.24, 8.194, 10.654], [4.518, 7.212, 8.483], [3.714, 2.834, 6.444], [-0.17, 9.986, 15.623], [6.893, 5.367, 11.547], [3.498, 10.323, 17.408], [6.421, 6.784, 10.897], [1.126, 1.413, 14.469], [1.477, 0.592, 11.286], [6.628, 9.952, 13.546], [3.457, 1.497, 5.514], [-0.053, 10.334, 22.53], [3.451, 2.56, 22.738], [7.112, 7.878, 18.313], [9.175, 1.131, 19.776], [5.107, 1.166, 20.592], [6.95, 1.088, 24.119], [5.205, 3.804, 20.926], [6.946, 10.334, 22.532], [5.795, 2.601, 17.062], [-0.288, 4.067, 18.652], [1.656, 4.266, 20.761], [5.198, 7.495, 24.55], [6.871, 7.826, 20.263], [3.449, 1.087, 24.117], [7.013, 4.692, 20.376], [7.238, 0.709, 20.492], [0.435, 8.001, 15.305], [1.698, 8.926, 23.014], [8.699, 3.679, 23.034], [8.697, 5.053, 24.503], [1.7, 2.238, 24.554], [7.566, 6.32, 17.121], [5.199, 8.925, 23.014], [0.077, 10.414, 20.422], [-0.269, 5.136, 20.388], [5.148, 2.528, 18.943], [0.356, 5.489, 17.043], [3.652, 5.181, 20.428], [3.609, 10.363, 20.395], [6.948, 6.345, 24.129], [3.448, 6.345, 24.128], [5.229, 9.018, 20.896], [8.698, 7.494, 24.549], [5.197, 10.299, 24.481], [8.46, 9.251, 20.863], [1.696, 5.053, 24.503], [5.2, 3.677, 23.035], [2.891, 6.688, 19.571], [0.141, 6.519, 18.978], [1.688, 8.946, 20.863], [-0.052, 6.344, 24.127], [5.577, 6.271, 20.384], [3.446, 5.085, 22.549], [-0.051, 1.088, 24.117], [3.206, 9.246, 18.594], [6.803, 10.508, 18.806], [8.934, 4.877, 16.421], [-0.053, 5.086, 22.548], [5.198, 5.053, 24.503], [6.949, 5.087, 22.548], [0.108, 9.428, 18.705], [-0.051, 2.563, 22.739], [8.701, 10.298, 24.482], [1.697, 7.494, 24.548], [7.908, 0.96, 15.956], [3.449, 7.808, 22.732], [-0.053, 7.808, 22.731], [8.699, 8.924, 23.014], [4.768, 4.396, 12.724], [8.797, 3.853, 20.991], [1.7, 3.677, 23.034], [8.699, 2.237, 24.556], [6.948, 7.808, 22.731], [6.95, 2.563, 22.74], [2.127, 0.307, 16.706], [7.059, 2.626, 19.624], [1.57, 7.958, 18.923], [5.201, 2.237, 24.556], [1.7, 10.3, 24.482], [8.324, 6.339, 20.446], [6.622, 6.157, 15.484], [3.444, 10.333, 22.529], [0.301, 6.014, 14.978], [3.721, 3.923, 18.84], [5.862, 7.809, 12.0], [2.066, 8.816, 14.482], [1.825, 4.313, 16.848], [2.65, 5.262, 12.074], [3.721, 2.117, 14.561], [6.314, 2.531, 11.772], [7.348, 3.881, 13.655], [6.962, 4.864, 18.36], [9.049, 7.594, 16.281], [1.628, 2.703, 18.573], [1.422, 7.38, 16.943], [4.163, 4.756, 15.524], [5.685, 1.036, 15.239], [8.292, 2.788, 17.526], [8.986, 0.627, 13.583], [8.554, 9.716, 17.489], [8.581, 5.791, 14.151]]}, "run_times": ["melt and quench of 2 cells with the learned potential PET-MAD, 64 runs (163 atoms): 2,052 to 6,384 s each on 4 vCPUs (AMD EPYC, Intel Xeon).", "r²SCAN relaxation, 128 runs (163 atoms): 150 to 1,364 s each on 16 vCPUs (AMD EPYC, Intel Xeon).", "HSE06 single point, 4 runs (163 atoms): 572 to 714 s each on 16 vCPUs (AMD EPYC)."]}